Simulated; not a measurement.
{"formula": "MgAs4", "space_group": "P2_1/c", "property": "relaxed structure and formation energy", "method": {"name": "r²SCAN", "program": "dft", "known_error": "On compounds other than oxides and halides in our tests, it missed measured formation enthalpies by 0.06 eV per atom and volumes by 1.6% on average. Its competing phases and elements may have used any of our builds. Put on one zero, their energies agreed within 0.13 meV per atom in nine of ten, but about one magnetic run in fifty ended in another state."}, "notes": ["A learned potential took the relaxation's first steps, and DFT finished it. No distortion of lower symmetry was looked for, except any that an order of spins or orbitals brings, so the crystal may be unstable against one.", "The hull is built from a list of measured and predicted phases of these elements, in the same method. Most of those were relaxed by a learned potential and then loosely by DFT, which in a few left the potential's cell as it was.", "A label such as As1 counts that element's sites, in the structure's order.", "The formation energy is relative to hcp Mg and black As (not its usual form)."], "caution": "Some of these results are doubtful; see the notes after them.", "values": {"formation_energy_eV_per_atom": -0.302, "energy_above_hull_meV_per_atom": 0, "cohesive_energy_eV_per_atom": 2.94, "band_gap_eV": 0.36, "gap_is_direct": false, "least_direct_gap_eV": 0.58, "density_g_per_cm3": 4.59, "volume_Å3_per_atom": 23.45, "magnetic_order": "none", "dimensions_of_bonding": 3, "is_polar": false, "nearest_neighbours_Å": {"As–As": 2.42, "Mg–As": 2.73}, "neighbours": {"Mg": "6 As (2 at 2.73, 2 at 2.75 and 2 at 2.96 Å) [MgAs₆ octahedron, angles 84 to 96°]", "As1": "2 As at 2.42 and 2.43 Å (102° apart) and 2 Mg at 2.73 and 2.75 Å", "As2": "3 As (1 at 2.42, 1 at 2.43 and 1 at 2.47 Å) and 1 Mg at 2.96 Å"}, "lowest_mixture_of_other_formulas": [{"formula": "As", "share_of_atoms": 0.667}, {"formula": "Mg3As2", "space_group": "Ia-3", "share_of_atoms": 0.333, "formation_energy_eV_per_atom": -0.794, "structure_is_from": "the Materials Project"}]}, "measured": ["Measured on MgAs4 (P41212): density 4.62 g/cm³.", "Measured on MgAs4 (P41212): formation enthalpy -126 kJ/mol, or -0.261 eV/atom (298 K).", "Measured on MgAs4 (P41212): formation enthalpy -0.261 eV/atom (298 K).", "Measured on MgAs4 (P41212): volume 22.91 Å³/atom (diffraction)."], "structure": {"cell": {"a": 5.38, "b": 5.475, "c": 8.054, "beta": 98.64}, "sites": [["Mg", "2a", 0, 0, 0], ["As", "4e", 0.2295, 0.2077, 0.7518], ["As", "4e", 0.3886, 0.622, 0.0951]], "relaxed_in": "r²SCAN", "before_relaxation": {"source": "a calculated one from the Alexandria database", "space_group": "P2_1/c", "cell": {"a": 5.408, "b": 5.531, "c": 8.152, "beta": 98.43}, "sites": [["Mg", "2a", 0, 0, 0], ["As", "4e", 0.2261, 0.209, 0.7516], ["As", "4e", 0.3874, 0.623, 0.0951]]}}, "notes_on_the_results": {"notes": ["With a gap as narrow as this crystal's, r²SCAN can put the wrong valley lowest, as it does in Ge.", "Through its 6 As, Mg shares corners with 4 Mg (Mg–As–Mg 125°).", "Another structure of this formula, a measured one (COD 2106317) in space group P4_12_12, lies 3 meV per atom below the crystal, which counts as a tie, and has nearly the same volume.", "The relaxed crystal is itself among the listed phases, one built by analogy with a form of MgP₄.", "No moments survive from a start with parallel spins.", "The band gap is indirect, from Γ to a point near k = (0.11, 0, −0.21). At their nearest, the two edges' k-points lie 0.20 Å⁻¹ apart. The least direct gap lies at a point near k = (0.04, 0, −0.05). Here k is in the reciprocal axes of the conventional cell.", "In r²SCAN, a gap as narrow as this crystal's is often half the real one, or less."]}, "run_times": {"relaxation_and_ground_state": ["The learned potential PET-MAD, first guess at the structure, which DFT may not use (10 atoms): 9 s on 4 vCPUs (Intel Xeon).", "r²SCAN single point, 2 runs (10 atoms): 14 s (48 k-points, spin-polarised) and 20 s (168 k-points) on 4 vCPUs (AMD EPYC).", "r²SCAN relaxation (10 atoms, 90 k-points, 6 steps): 9 s on 16 vCPUs (AMD EPYC).", "r²SCAN single point with band energies (10 atoms, 96 k-points, bands at 175 k-points): 11 s on 16 vCPUs (AMD EPYC).", "r²SCAN single point with band energies, 2 runs (10 atoms, 96 k-points): 13 s (bands at 32 k-points) and 13 s (bands at 22 k-points) on 4 vCPUs (AMD EPYC).", "Together these used 9.9 vCPU-minutes."]}}